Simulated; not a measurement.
{"series": "Capture at the levels of V_Si–F_i in 4H-SiC", "what_changes": "the charge", "about": "These values are gathered from the members' own records, and the series may have further members that aren't given here. A pair of members is compared in the methods that have both. The methods disagree on it if two put it in opposite orders, each by more than any stated margin, and it's otherwise too close to tell if one is within that margin. Signs are counted likewise. A percentage is null where the mean size is within the margin. Agreement between methods doesn't show that they're right.", "quantities": [{"quantity": "the level above the valence band, in eV", "methods_and_checks": ["DFT, in supercells of 120 to 224 sites, with the screened hybrid HSE06, r²SCAN with 1/ε∞ of exact exchange (DD-r²SCAN), the middle-range hybrid HISS and plain r²SCAN. Each has its own band edges and its own curves, along the line between the two charges' minima. A small v is a vacancy. HSE06's levels passed their lab check, missing 55 measured ones, mostly in Si, Ge and GaN, by 0.13 eV on average (10% of the gap), while HISS's and r²SCAN's failed it. HSE06's differences within a host missed by 0.14 eV, nearly their own mean size, its only three in oxides were about 0.4 eV too shallow, and no gate oxide or silicon nitride was checked."], "members": [{"member": "(+2/+1)", "note": "It lies on the quasi-cubic site of Si. Its own record has further notes. In V_Si–F_i(+2), V has left its site.", "HSE06": 0.69, "DD-r²SCAN": 0.81, "HISS": 0.64, "r²SCAN": 0.58}, {"member": "(0/-1)", "note": "It lies on the hexagonal site of Si.", "HSE06": 1.35, "DD-r²SCAN": 1.49, "HISS": 1.31, "r²SCAN": 1.27}, {"member": "(-1/-2)", "note": "It lies on the hexagonal site of Si.", "HSE06": 2.34, "DD-r²SCAN": 2.42, "HISS": 2.4, "r²SCAN": 2.12}], "agreement": {"margin": 0.03, "all methods": {"on_each_member's_sign": {"agree": 3, "disagree": 0}, "on_each_pair's_order": {"agree": 3, "disagree": 0}}, "DD-r²SCAN against HSE06": {"on_each_member's_sign": {"agree": 3, "disagree": 0}, "on_each_pair's_order": {"agree": 3, "disagree": 0}, "mean_difference": 0.113, "mean_absolute_difference_as_percent_of_the_mean_size": 7.8, "mean_absolute_difference_in_changes_between_members_as_percent_of_their_mean_size": 3.6}, "HISS against HSE06": {"on_each_member's_sign": {"agree": 3, "disagree": 0}, "on_each_pair's_order": {"agree": 3, "disagree": 0}, "mean_difference": -0.01, "mean_absolute_difference_as_percent_of_the_mean_size": 3.4, "mean_absolute_difference_in_changes_between_members_as_percent_of_their_mean_size": 6.7}, "r²SCAN against HSE06": {"on_each_member's_sign": {"agree": 3, "disagree": 0}, "on_each_pair's_order": {"agree": 3, "disagree": 0}, "mean_difference": -0.137, "mean_absolute_difference_as_percent_of_the_mean_size": 9.4, "mean_absolute_difference_in_changes_between_members_as_percent_of_their_mean_size": 8.5}}}, {"quantity": "the mean of the two charges' relaxation energies, in eV", "methods_and_checks": ["DFT, in supercells of 120 to 224 sites, with the screened hybrid HSE06, r²SCAN with 1/ε∞ of exact exchange (DD-r²SCAN), the middle-range hybrid HISS and plain r²SCAN. Each has its own band edges and its own curves, along the line between the two charges' minima. A small v is a vacancy. These missed their lab check: 20 in HSE06, mostly in GaN, were too large by 0.17 eV on average (53% of their mean), as an offset and not a factor, though changes within a host were good to 28%."], "members": [{"member": "(+2/+1)", "note": "It lies on the quasi-cubic site of Si. Its own record has further notes. In V_Si–F_i(+2), V has left its site.", "HISS": 0.43, "r²SCAN": 0.35}, {"member": "(0/-1)", "note": "It lies on the hexagonal site of Si.", "HSE06": 0.33, "DD-r²SCAN": 0.33, "HISS": 0.36, "r²SCAN": 0.29}, {"member": "(-1/-2)", "note": "It lies on the hexagonal site of Si.", "HSE06": 0.35, "DD-r²SCAN": 0.35, "HISS": 0.4, "r²SCAN": 0.3}]}, {"quantity": "the classical barrier to capturing an electron, in eV, where the level is in the gap and the curves give one under 2.5", "methods_and_checks": ["DFT, in supercells of 120 to 224 sites, with the screened hybrid HSE06, r²SCAN with 1/ε∞ of exact exchange (DD-r²SCAN), the middle-range hybrid HISS and plain r²SCAN. Each has its own band edges and its own curves, along the line between the two charges' minima. A small v is a vacancy. These missed their lab check: half of 16 in HSE06 were 0.12 to 2.3 eV where the measured activation energy is under 0.09, so a high one doesn't show that the real capture is slow."], "members": [{"member": "(+2/+1)", "note": "It lies on the quasi-cubic site of Si. Its own record has further notes. In V_Si–F_i(+2), V has left its site. HSE06's is over 2.5."}, {"member": "(0/-1)", "note": "It lies on the hexagonal site of Si."}, {"member": "(-1/-2)", "note": "It lies on the hexagonal site of Si.", "r²SCAN": 0.03}]}, {"quantity": "the classical barrier to capturing a hole, in eV, where the level is in the gap and the curves give one under 2.5", "methods_and_checks": ["DFT, in supercells of 120 to 224 sites, with the screened hybrid HSE06, r²SCAN with 1/ε∞ of exact exchange (DD-r²SCAN), the middle-range hybrid HISS and plain r²SCAN. Each has its own band edges and its own curves, along the line between the two charges' minima. A small v is a vacancy. These missed their lab check: half of 16 in HSE06 were 0.12 to 2.3 eV where the measured activation energy is under 0.09, so a high one doesn't show that the real capture is slow."], "members": [{"member": "(+2/+1)", "note": "It lies on the quasi-cubic site of Si. Its own record has further notes. In V_Si–F_i(+2), V has left its site.", "HSE06": 0.07, "HISS": 0.03, "r²SCAN": 0.06}, {"member": "(0/-1)", "note": "It lies on the hexagonal site of Si."}, {"member": "(-1/-2)", "note": "It lies on the hexagonal site of Si. HSE06's is over 2.5."}]}]}